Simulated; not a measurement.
{"formula": "Ba3Zn", "space_group": "Pnma", "property": "Bader charges", "method": {"name": "r²SCAN, with Bader's analysis of the density", "program": "our DFT code", "known_error": "In our tests on over 100 crystals, our DFT code's and VASP's mean charges of an element differed by 0.01 e in the median, and by about 0.3 e at most, in perchlorates, where our DFT code's match a calculation with all the electrons."}, "notes": ["Sites are numbered by element in the order of the structure's list, and are given only where an element's atoms differ by 0.05 e or more.", "A Bader charge is not an oxidation state: in a salt it's usually smaller, and in an alloy it also counts how the atoms share the space.", "Our own script averages the atoms' charges, and gives any maximum of the density on a bond between two like atoms of a non-metal or metalloid to those atoms.", "Electrons between the atoms, as in an electride, count as an atom's unless the density has a maximum there.", "The remaining notes are on the crystal's structure and ground state.", "r²SCAN can give a metal moments that are too large, or that the real one lacks, and can choose the wrong order."], "caution": "The crystal's structure or ground state is in some doubt; see the notes after the results.", "structure": {"cell": {"a": 8.582, "b": 11.952, "c": 7.9}, "sites": [["Ba", "4c", 0.029, 0.25, 0.1504], ["Ba", "8d", 0.1692, 0.0703, 0.6775], ["Zn", "4c", 0.3802, 0.25, 0.9437]], "relaxed_in": "r²SCAN", "starting_structure": "a calculated one from the Alexandria database"}, "values": {"mean_charges_e": {"Ba": 0.63, "Zn": -1.73}, "charges_of_unlike_sites_e": {"Ba1": 0.68, "Ba2": 0.61}, "mean_basin_volumes_Å3": {"Ba": 48.0, "Zn": 54.0}, "electrons_outside_the_atoms_per_formula_unit": 0.17}, "ground_state": {"method": "r²SCAN", "program": "our DFT code", "energy_above_hull_meV_per_atom": 31, "magnetic_order": "ferromagnetic", "kind_of_order_is_decided_in_this_method": false}, "notes_on_the_results": {"notes": ["The density has maxima away from the nuclei, whose 0.17 electrons per formula unit belong to no atom.", "The basins leave out 2% of the cell, where the density is under 0.001 electrons per bohr³ or belongs to no atom.", "The remaining notes are on the crystal's structure and ground state.", "Another structure of this formula, one from Alexandria in space group P4/mmm, lies 16 meV per atom below the crystal."]}, "run_times": {"this_property": ["Our DFT code, r²SCAN single point with Bader charges (16 atoms, 120 k-points, spin-polarised): 16 min on 16 vCPUs (Intel Xeon)."]}}